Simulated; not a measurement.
{"formula": "MgWO4", "space_group": "I4_1/amd", "property": "effective masses", "method": {"name": "r²SCAN without spin–orbit coupling or phonons, as the bare bands' conductivity masses, averaged over each edge's carriers at 300 K", "program": "The DFT code and BoltzTraP2 26.3.1", "known_error": "We have no test on bands as narrow as its holes', whose masses depend strongly on the functional, and whose real carriers often hop as small polarons, while in our tests the electrons' masses of 12 semiconductors were 8% off HSE06's."}, "notes": ["A carrier's mass is the harmonic mean over directions.", "The distance to the next band is the least at one k-point, among the states within 0.1 eV of the edge.", "The remaining notes are on the crystal's structure and ground state.", "In a wide-gap oxide of Ti, V, Nb, Ta, Mo or W, the gap in r²SCAN is typically 0 to 15% below the measured edge of absorption, by our tests."], "caution": "The crystal's structure or ground state is in some doubt; see the notes after the results.", "values": {"electron_mass_mₑ": 1.8, "electron_masses_by_direction_mₑ": {"in the ab plane": 2.1, "along c": 1.4}, "electron_density_of_states_mass_mₑ": 1.8, "effective_density_of_conduction_states_at_300_K_per_cm3": 6e+19, "conduction_bottom_at": "Γ", "distance_to_the_next_conduction_band_eV": 0.29, "hole_mass_mₑ": 4.3, "hole_masses_by_direction_mₑ": {"in the ab plane": 5.9, "along c": 2.8}, "hole_density_of_states_mass_mₑ": 4.8, "effective_density_of_valence_states_at_300_K_per_cm3": 2.6e+20, "valence_top_at": "Γ", "distance_to_the_next_valence_band_eV": 0.01}, "structure": {"origin_choice": 2, "cell": {"a": 6.719, "c": 6.742}, "sites": [["Mg", "4a", 0, 0.75, 0.125], ["W", "4b", 0, 0.25, 0.375], ["O", "16h", 0, 0.0378, 0.2178]], "relaxed_in": "r²SCAN", "starting_structure": "a guess, made by putting other elements into a known structure and scaling its cell"}, "ground_state": {"method": "r²SCAN", "program": "dft", "energy_above_hull_meV_per_atom": 135, "magnetic_order": "none"}, "notes_on_the_results": {"notes": ["The remaining notes are on the crystal's structure and ground state.", "The crystal lies 135 meV per atom above another structure of this formula, a measured one (COD 9013903) in space group P2/c."]}, "run_times": {"this_property": ["r²SCAN single point with band energies (12 atoms, 4×4×4 k-mesh, bands at 40 k-points): 9 s on 4 vCPUs (Intel Xeon).", "r²SCAN single point with band energies, 4 runs (12 atoms, 4×4×4 k-mesh): from 10 s (bands at 221 k-points) to 19 s (bands at 220 k-points) on 16 vCPUs (Intel Xeon), summing to 52 s.", "BoltzTraP2, band interpolation and Boltzmann transport (12 atoms, 10 bands, 457 irreducible k-points): 10 s on 4 vCPUs (AMD EPYC).", "Together these used 15 vCPU-minutes."]}}